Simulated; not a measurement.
{"formula": "Nb2O5", "space_group": "C2/m", "property": "point defect", "of": {"defect": "F on O's site", "site": ["O", "4i", 0.1487, 0, 0.512]}, "method": {"name": "r²SCAN supercell at one k-point, searched from several starting structures in PBEsol, relaxed in VASP, given its energies by single points in our DFT code, corrected for its size, and set against HSE06's band edges, with VASP's changes of energy in a larger supercell of 140 atoms", "program": "VASP 6.6.1 for the supercells' structures, with our DFT code for their energies, our DFT code for the band edges and the permittivity, and pydefect 0.10.1 for the correction", "known_error": "Twenty donors' levels were 0.15 eV from measured ones on average, but the seven deeper than 0.1 eV were 0.4 off and the worst 1.4; formation energies were 0.5 eV off for Schottky and Frenkel pairs, nearly all in halides, and a like calculation of neutral oxygen vacancies was 0.8 eV off; those tests had no larger supercell. All those tests but the oxygen vacancies' had VASP's energies for the supercells, and not our DFT code's. The cells weren't relaxed again in our DFT code, which would usually change the energies only slightly."}, "notes": ["Only the nearest neighbours are listed, so longer bonds may be left out. An element's sites are numbered in the order in which the structure lists them. In such a compound of Nb, HSE06's gap may be too wide as well as too narrow, and the levels' depths err with it. The edges' error also passes into the formation energies of charged states, and of those with a shallow or localised carrier.", "The remaining notes are on the crystal's structure and ground state.", "The gap in r²SCAN is typically 20 to 30% too narrow, by our tests."], "caution": "Some of these results are doubtful; see the notes after them.", "values": {"host_band_gap_eV": 3.72, "stable_charges": [1, 0], "further_charges_may_be_stable": true, "transition_levels": [{"charges": "+1/0", "above_valence_band_eV": null, "below_conduction_band_eV": null}], "formation_energy_with_fermi_level_at_valence_band_top_eV": {"+1": -3.17, "0": null}, "formation_energy_with_fermi_level_in_mid_gap_eV": -1.31, "growth_for_these_energies": {"favours_the_defect": "most", "chemical_potentials_from_elements_at_0_K_eV": {"F": -3.77, "O": -2.84}, "in_equilibrium_with": ["solid Nb₁₂O₂₉ from the Materials Project", "solid Nb₃O₇F (structure by analogy)"]}, "unpaired_electrons": {"+1": 0, "0": 1}}, "structure": {"cell": {"a": 12.895, "b": 3.824, "c": 3.983, "beta": 90.7}, "sites": [["Nb", "4i", 0.1463, 0, 0.0664], ["O", "2a", 0, 0, 0], ["O", "4i", 0.1487, 0, 0.512], ["O", "4i", 0.3152, 0, 0.996]], "relaxed_in": "r²SCAN", "starting_structure": "a calculated one from the Materials Project"}, "ground_state": {"method": "r²SCAN", "program": "our DFT code", "energy_above_hull_meV_per_atom": 8, "magnetic_order": "none"}, "notes_on_the_results": {"notes": ["Charges from +1 to −1 were calculated, in a supercell of 63 atoms whose images lie 9.5 Å apart. There, at one mean-value k-point, away from Γ, VASP relaxed 23 defect structures with PBEsol, and then, with r²SCAN, the best at each charge that the defect held. A relaxation stops, often at its first step in the second functional, once it is predicted to gain under 4 meV more in the first or 8 meV in the second, and that gain is counted. One that runs out of steps may have up to 50 meV left. The size correction (after Kumagai and Oba) uses a static permittivity of 12 to 27 by axis. Each of three sites of O had its own search through the charges. The numbers here are for the site O2, on which the defect costs least in r²SCAN, to within 0.05 eV, at a charge of 0.", "Aligned by the mean electrostatic potential, HSE06's valence-band top lies 0.70 eV below r²SCAN's, and its conduction-band bottom 0.34 eV above r²SCAN's, whose gap is 2.69 eV with the supercell's settings. Unless it is said below, a deep level stays put while those edges move, so its depth changes by that edge's shift.", "The formation energies and levels are from single points in our DFT code with r²SCAN, at the same k-point, on the structures that VASP relaxed: the perfect cell's and the defect's at a charge of +1, and also as the trapped electron distorts it. The elements' energies are our DFT code's too, as the chemical potentials are. The structures, the spins, the orbitals that decide which states count, the changes in the larger supercell and the relaxation that follows a capture are VASP's. So are r²SCAN's own gap and band edges above. Any other structure's energy is VASP's, plus the two codes' difference at the nearest of those charges.", "With r²SCAN, VASP also relaxed the states that are stable or nearly so in a larger supercell, of 140 atoms whose images lie 12.9 Å apart, and corrected them likewise. That changed their energies by +0.04 eV at +1 and −0.15 eV at 0 with the electron trapped. The results include those changes, while the structures, the relaxation that follows a capture and any other state's energy are the first cell's. Counting from the valence-band top, the first cell alone gave (+1/0) shallow, about 0.022 eV from the conduction-band bottom by a hydrogen-like model. Not all of that is settled. A still larger cell might move (+1/0) by up to as much again, either way.", "It isn't known whether the defect can turn negative.", "At a charge of +1, it has 2 Nb at 2.04 to 2.22 Å, where O had 2 Nb at 1.77 to 2.21 Å. At a charge of 0 the defect has the localised electron. 47% of its orbital is on one Nb, with 27% in all on three more Nb nearby. The first Nb's 5 bonds to O, of 1.80 to 2.18 Å, change by between −0.02 and +0.07 Å, and its bond to F, of 2.22 Å, lengthens by 0.02 Å.", "The following capture's numbers are only for information, and aren't settled, since the energy of one of its two charges isn't. At a charge of 0 the defect can capture a hole from the valence-band top, which frees 3.53 eV. The atoms then move, by 1.3 amu^½ Å in mass-weighted distance, and give 0.63 eV to phonons, so the emission peaks at 2.90 eV. Of that relaxation, 0.29 eV is the correction for the cell's size, mostly for the ions' polarisation beyond it. The motion and its forces are only those within the cell. By the forces that set off that motion, the phonons' mean energy is 92 meV, and so the Huang–Rhys factor is 6.8. That makes the band 0.57 eV wide at half its height in the cold, and 0.58 eV at 300 K. The two states' parabolas cross 3.4 eV up, which is the classical barrier to capture without light. Any error in HSE06's gap passes into these energies.", "At a charge of −1 the extra electrons spread widely from each of the search's usual starting structures that settled in PBEsol, whose conduction band lies too low. So four distorted starting structures were relaxed again at a k-point where that band lies 0.13 eV higher. None gave a settled structure with those electrons localised in the gap. A DX centre isn't ruled out.", "The levels on the other sites are only for information, and are from r²SCAN's energies in the first supercell, counted from HSE06's valence-band top. On O1 it costs 0.86 eV more in mid-gap, and has (+1/0) at 3.41 eV. On O3 it costs 0.98 eV more in mid-gap, and has (+1/0) at 3.54 eV.", "At a charge of 0 the electron is loosely trapped. In our tests such ones came out up to 1.1 eV deeper than in HSE06, so that charge's energy and levels aren't settled.", "These numbers aren't settled, and are only for information. With the Fermi level at the valence-band top, the formation energy came out at 0.35 eV at a charge of 0. A localised carrier's energy is from an orbital of the distorted cell without it, and moves with its band edge from r²SCAN to HSE06. Counted from the valence-band top, the runs put the level (+1/0) at 3.53 eV.", "F₂ and O₂ are taken as no richer than at 1000 K and 1 bar, and all else is at 0 K. With the Fermi level less than 3.17 eV above the valence-band top its energy is below zero, so it would form until it had pushed the Fermi level back.", "The remaining notes are on the crystal's structure and ground state.", "The crystal lies 8 meV per atom above another structure of this formula, a measured one (COD 1528678) in space group C2/c."]}, "run_times": {"this_property": ["Our DFT code, r²SCAN single point, 4 runs: from 2 s (7 atoms, 100 k-points) to 39 s (63 atoms, 1 k-point, charged cell) on 4 vCPUs, summing to 93 s.", "Our DFT code, HSE06 single point with band energies (7 atoms, 100 k-points, bands at 3 k-points): 19 s on 16 vCPUs (AMD EPYC).", "Our DFT code, r²SCAN single point with band energies, 2 runs (7 atoms, 192 k-points): 5 s (bands at 4 k-points) and 14 s (bands at 19 k-points) on 4 vCPUs (Intel Xeon).", "Our DFT code, r²SCAN DFPT Γ-point phonons, permittivity and Born charges with their ground state (7 atoms, 100 k-points, further k-points of its own for the field's response): 43 s on 4 vCPUs (Intel Xeon 6975P-C).", "pydefect, finite-size charge corrections, 37 runs: 2 to 4 s each on 4 vCPUs (AMD EPYC), summing to 81 s.", "Its runs, timed or not, include those on the perfect crystal, and any on an element, but not those behind its hull of competing phases."]}}